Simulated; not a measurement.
{"formula": "CsAmCl3", "space_group": "P4/mbm", "property": "Bader charges", "method": {"name": "r²SCAN+rVV10, with Bader's analysis of the density", "program": "our DFT code", "known_error": "In our tests on over 100 crystals, our DFT code's and VASP's mean charges of an element differed by 0.01 e in the median, and by about 0.3 e at most, in perchlorates, where our DFT code's match a calculation with all the electrons."}, "notes": ["A Bader charge is not an oxidation state: in a salt it's usually smaller, and in an alloy it also counts how the atoms share the space.", "Our own script averages the atoms' charges, and gives any maximum of the density on a bond between two like atoms of a non-metal or metalloid to those atoms.", "The values leave out spin–orbit coupling.", "The remaining notes are on the crystal's structure and ground state.", "Nearly all the compounds of Am from which the hull is built are copies of like elements' compounds, so a missing competing phase is likelier than usual.", "In our tests against measurement, r²SCAN bound trivalent americium too weakly, by about 0.8 eV for each Am atom, and tetravalent by 0.4. So it can make americium divalent where it really isn't.", "r²SCAN puts the filled 5f levels of americium too high and the empty ones too low, so the real gap may be much wider than r²SCAN's, as it was by 1.5 to 2 eV in our tests of three dioxides.", "The ground state's two gaps alone don't show whether spin–orbit coupling has inverted the bands.", "With spin–orbit coupling a gap in r²SCAN+rVV10 is usually too narrow, unless the bands are inverted, so it needn't be nearer the real one than the gap without.", "r²SCAN+rVV10 can choose the wrong magnetic order, or give one to a crystal that really has none."], "structure": {"cell": {"a": 7.732, "c": 5.69}, "sites": [["Cs", "2c", 0, 0.5, 0.5], ["Am", "2a", 0, 0, 0], ["Cl", "2b", 0, 0, 0.5], ["Cl", "4g", 0.1873, 0.6873, 0]], "relaxed_in": "r²SCAN+rVV10", "starting_structure": "a calculated one, made by putting other elements into a structure from the Materials Project or the Crystallography Open Database, with its cell estimated from like compounds, by learned potentials and a fit to DFT's volumes"}, "values": {"mean_charges_e": {"Cs": 0.88, "Am": 1.55, "Cl": -0.81}, "mean_basin_volumes_Å3": {"Cs": 40.4, "Am": 22.9, "Cl": 35.2}}, "ground_state": {"method": "r²SCAN+rVV10", "program": "our DFT code", "energy_above_hull_meV_per_atom": 24, "magnetic_order": "ferromagnetic"}, "run_times": {"this_property": ["Our DFT code, r²SCAN+rVV10 single point with Bader charges (10 atoms, 128 k-points, spin-polarised): 74 s on 4 vCPUs (Intel Xeon)."]}}